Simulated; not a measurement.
{"formula": "Cu3Fe2(SeO3)6", "space_group": "P2_1/c", "property": "electric field gradients and quadrupole couplings", "method": {"name": "r²SCAN+U (U = 3 eV on Cu and 2.5 eV on Fe)", "program": "dft", "known_error": "In our tests on 74 crystals, none a known magnet or with a U, 83 quadrupole couplings lay typically 10% from the measured ones, but small ones can be far off, and in four salts with nearly degenerate d orbitals Fe's Mössbauer splittings were mostly 1.6 to 3 times too large."}, "notes": ["The gradients are for atoms at rest. Vzz is the tensor's principal value of largest size. A coupling is the size of eQVzz/h, for the isotope's tabulated quadrupole moment Q (Stone, IAEA, INDC(NDS)-0833, 2021). A site's number counts its element's sites in the structure's order.", "The gradients are those of the magnetic state, whose order, uneven filling of the orbitals or slight distortion can give a site a gradient or an asymmetry that the structure's symmetry forbids. Where it makes a site's atoms differ, the largest is given. An NQR line leaves out the hyperfine field of that order, which would split it.", "The remaining notes are on the crystal's structure and ground state.", "A real form can lie above another if it is made at high pressure or temperature. DFT can also misrank two forms, as r²SCAN puts rutile above anatase, and hcp Co above bcc.", "In our tests on ten oxides and oxychlorides of divalent Cu, the gap in r²SCAN with a U missed measured ones by 0.4 eV on average, and was from 1.0 too narrow to 0.4 too wide.", "r²SCAN+U can choose the wrong magnetic order, or give one to a crystal that really has none.", "Where Cu is beyond divalent, the gap and the moments can be false: r²SCAN with a U gave both to LaCuO₃, whose films are paramagnetic metals (Wang et al., arXiv:2504.07369, 2025)."], "caution": "Some of these results are doubtful; see the notes after them.", "structure": {"cell": {"a": 5.409, "b": 18.953, "c": 9.147, "beta": 123.76}, "sites": [["Cu", "2a", 0, 0, 0], ["Cu", "4e", 0.2906, 0.0094, 0.6803], ["Fe", "4e", 0.2699, 0.1567, 0.2404], ["Se", "4e", 0.039, 0.7212, 0.0604], ["Se", "4e", 0.2392, 0.5966, 0.8593], ["Se", "4e", 0.4277, 0.6163, 0.4741], ["O", "4e", 0.0157, 0.7141, 0.2391], ["O", "4e", 0.07, 0.1934, 0.9936], ["O", "4e", 0.0781, 0.578, 0.3873], ["O", "4e", 0.1282, 0.5386, 0.9569], ["O", "4e", 0.2982, 0.5392, 0.7355], ["O", "4e", 0.3288, 0.0562, 0.8783], ["O", "4e", 0.4057, 0.1093, 0.4712], ["O", "4e", 0.4141, 0.7299, 0.1612], ["O", "4e", 0.4778, 0.5933, 0.3093]], "relaxed_in": "r²SCAN+U (U = 3 eV on Cu and 2.5 eV on Fe)", "starting_structure": "a measured one from the Crystallography Open Database"}, "values": {"sites": {"Cu1": {"Vzz_1e21_V_per_m2": -14.1, "asymmetry": 0.04, "Vzz_axis": "at 87° to its shortest bond (to O)", "isotope": "63Cu", "quadrupole_coupling_size_MHz": 75.0, "highest_NQR_line_MHz": 37.5}, "Cu2": {"Vzz_1e21_V_per_m2": 18.2, "asymmetry": 0.97, "isotope": "63Cu", "quadrupole_coupling_size_MHz": 97.0, "highest_NQR_line_MHz": 55.6}, "Fe": {"Vzz_1e21_V_per_m2": 2.53, "asymmetry": 0.27}, "Se1": {"Vzz_1e21_V_per_m2": -33.6, "asymmetry": 0.08}, "Se2": {"Vzz_1e21_V_per_m2": -35.4, "asymmetry": 0.12}, "Se3": {"Vzz_1e21_V_per_m2": -35.2, "asymmetry": 0.09}, "O1": {"Vzz_1e21_V_per_m2": 13.7, "asymmetry": 0.13, "isotope": "17O", "quadrupole_coupling_size_MHz": 8.49, "highest_NQR_line_MHz": 2.54}, "O2": {"Vzz_1e21_V_per_m2": 13.9, "asymmetry": 0.23, "isotope": "17O", "quadrupole_coupling_size_MHz": 8.61, "highest_NQR_line_MHz": 2.55}, "O3": {"Vzz_1e21_V_per_m2": 13.7, "asymmetry": 0.67, "isotope": "17O", "quadrupole_coupling_size_MHz": 8.45, "highest_NQR_line_MHz": 2.36}, "O4": {"Vzz_1e21_V_per_m2": 13.2, "asymmetry": 0.69, "isotope": "17O", "quadrupole_coupling_size_MHz": 8.16, "highest_NQR_line_MHz": 2.27}, "O5": {"Vzz_1e21_V_per_m2": 13.9, "asymmetry": 0.73, "isotope": "17O", "quadrupole_coupling_size_MHz": 8.61, "highest_NQR_line_MHz": 2.38}, "O6": {"Vzz_1e21_V_per_m2": 14.2, "asymmetry": 0.42, "isotope": "17O", "quadrupole_coupling_size_MHz": 8.76, "highest_NQR_line_MHz": 2.54}, "O7": {"Vzz_1e21_V_per_m2": 13.9, "asymmetry": 0.39, "isotope": "17O", "quadrupole_coupling_size_MHz": 8.63, "highest_NQR_line_MHz": 2.52}, "O8": {"Vzz_1e21_V_per_m2": 14.1, "asymmetry": 0.24, "isotope": "17O", "quadrupole_coupling_size_MHz": 8.73, "highest_NQR_line_MHz": 2.59}, "O9": {"Vzz_1e21_V_per_m2": 13.5, "asymmetry": 0.46, "isotope": "17O", "quadrupole_coupling_size_MHz": 8.37, "highest_NQR_line_MHz": 2.42}}}, "ground_state": {"method": "r²SCAN+U", "program": "dft", "energy_above_hull_meV_per_atom": 6, "magnetic_order": "antiferromagnetic"}, "notes_on_the_results": {"notes": ["By Löwdin's projections, Cu1's d orbitals hold 9.25 electrons, and dxy + dx²−y² − (dxz + dyz)/2 − dz² is −0.67, with z along the axis of Vzz; Cu2's d orbitals hold 9.23 electrons, and dxy + dx²−y² − (dxz + dyz)/2 − dz² is +0.55, with z along the axis of Vzz. These counts move charge from anions to cations, so they compare only between sites with like neighbours, and to about 0.03 electron. A positive imbalance makes Vzz more positive, but uneven p orbitals, which aren't counted, often outweigh it.", "Where the asymmetry is near 1, Vzz's sign and axis say little.", "The remaining notes are on the crystal's structure and ground state.", "The crystal lies 6 meV per atom above another structure of this formula, a measured one (COD 1558109) in space group P2_1/c too but with its atoms arranged differently.", "The electrons with a U may settle in several states, and this is the lowest that a search found in this cell."]}, "run_times": {"this_property": ["r²SCAN+U single point with electric field gradients (116 atoms, 24 k-points, spin-polarised): 27 min on 32 vCPUs (AMD EPYC).", "r²SCAN+U single point (116 atoms, 24 k-points, spin-polarised): 40 min on 32 vCPUs (AMD EPYC).", "Together these used 36 vCPU-hours."]}}